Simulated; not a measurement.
{"material": "amorphous La₀.₈Ta₀.₂O₁.₇ on InGaAs₂", "family": "amorphous insulators on silicon, germanium and other cubic channels", "design": {"channel": "InGaAs2", "host": "La", "guest": "Ta", "share": 0.2, "nitrogen": 0}, "what": "one periodic stack of amorphous La₀.₈Ta₀.₂O₁.₇ and InGaAs₂(001), with two interfaces", "formula": "Ga24In24La37Ta9As40O90", "method": "A stack is periodic, with two abrupt interfaces on InGaAs₂(001), and has no native oxide, interlayer, hydrogen or fixed charge. Both of the channel's faces end in Ga and In. The insulator has just enough extra anions to take the electrons of the faces' cut bonds. The channel is an unstrained, ordered cell of eight atoms, and not a random alloy. The insulator was melted and quenched between the faces by the learned potential PET-MAD, with every mass set to 25 u, under restraints that keep the channel whole, its back bonds free of anions, the anions apart and the film unpolarised. Then r²SCAN relaxed it for up to about eight steps at one k-point, with the channel's inner planes held, and lined up the two sides by the potentials at their atoms. The insulator's edges are medians over 6 cells of the glass alone, which PET-MAD quenched and r²SCAN relaxed. They are from PBE0 with 1/ε∞ of exact exchange, in one snapshot of PET-MAD's zero-point and 300 K vibrations. The channel's edges are HSE06's at r²SCAN's lattice, with the valence edge raised as spin–orbit coupling raises r²SCAN's. The code is our DFT code, but for the channel's lattice and spin–orbit shift and the glass's ε∞, which are VASP's.", "check_against_measurements": {"summary": "This method failed its check, against internal photoemission from one group on 12 channels and photoemission from seven groups on silicon. Between channels, a change in the insulator's conduction edge over the channel's valence edge was 0.68 eV off (root mean square), where 0.5 was allowed and predicting no change gives 0.70. A change of insulator was 0.69 eV off for electrons, against 0.64, and 0.87 for holes, against 0.92. Without silica, both were about twice as far off as predicting no change. Against internal photoemission, the conduction edges of insulators other than silica lay 0.5 eV too low on silicon, on average, and 0.5 eV too high on germanium. Barriers for holes were 0.7 eV too high on average, and Al₂O₃'s and HfO₂'s on silicon 0.9 to 2.3 eV too high. Nine of the alloy channels weren't compared, SiGe among them. The channel's gap, which the barrier for electrons subtracts, is unchecked, as are the density, the permittivity and the bonds.", "properties": {}}, "caveats": ["The potential feels no long-range field, and it sets where the ions near the interface end up, and so the interface's dipole. Melting eight pairs again in r²SCAN moved their mean barriers by up to 0.7 eV, and the standard errors leave that out.", "A stack has a gap if r²SCAN gives it over 0.3 eV at its one k-point. The others are averaged in, and the mean is unsound if they are the majority.", "By our own rule, a cell is partly crystallised if its cations' strongest Bragg peak is over half a perfect crystal's. Glassy ones have 0.15 to 0.4 of it, and some lie between.", "The hybrid's gaps of these glasses can miss those of real films by about 2 eV either way. Silica's is 9.9 eV against a measured 8.9 (Afanas'ev and Stesmans, 2000)."], "this_stack": {"electron_barrier_ev": 3.267, "hole_barrier_ev": 1.698, "r2scan_gap_at_one_k_point_ev": 1.517}, "mean_of_all_stacks": {"electron_barrier_ev": 2.931, "hole_barrier_ev": 2.033, "percent_with_a_gap": 100.0}, "partly_crystallised": false, "strongest_bragg_peak_of_the_cations": 0.274, "mean_atom_of_the_channel_faces": {"bonds_to_insulator_anions": 2.0, "bonds_to_insulator_cations": 0.0, "bonds_along_the_face": 0.0, "share_with_under_four_bonds": 0.062}, "largest_force_left_ev_angstrom": 0.232, "quench_ps": 13.8, "structure_from_learned_potential": {"lattice_angstrom": [[11.782, 0.0, 0.0], [0.0, 11.782, 0.0], [0.0, 0.0, 34.122]], "sites_fractional": [["Ga", 0.0377, 0.0161, 0.422], ["In", 0.2514, 0.2386, 0.4402], ["Ga", 0.9694, 0.4936, 0.4357], ["In", 0.3064, 0.8028, 0.4323], ["Ga", 0.5033, 0.0071, 0.4215], ["In", 0.703, 0.2112, 0.4184], ["Ga", 0.4638, 0.455, 0.4346], ["In", 0.7532, 0.7567, 0.4344], ["As", 0.1094, 0.3725, 0.3964], ["As", 0.3799, 0.1369, 0.3864], ["As", 0.137, 0.8718, 0.3856], ["As", 0.3927, 0.6256, 0.3948], ["As", 0.6016, 0.3773, 0.3847], ["As", 0.8888, 0.1298, 0.387], ["As", 0.6206, 0.8696, 0.3872], ["As", 0.889, 0.6357, 0.3898], ["Ga", 0.0041, 0.2597, 0.346], ["In", 0.2562, 0.0068, 0.3425], ["Ga", 0.0057, 0.7517, 0.3445], ["In", 0.2455, 0.5006, 0.3499], ["Ga", 0.4951, 0.2485, 0.3417], ["In", 0.7528, 0.999, 0.3444], ["Ga", 0.5012, 0.7448, 0.3455], ["In", 0.7547, 0.5068, 0.3457], ["As", 0.1151, 0.125, 0.3021], ["As", 0.385, 0.375, 0.3021], ["As", 0.1151, 0.625, 0.3021], ["As", 0.385, 0.875, 0.3021], ["As", 0.6151, 0.125, 0.3021], ["As", 0.885, 0.375, 0.3021], ["As", 0.6151, 0.625, 0.3021], ["As", 0.885, 0.875, 0.3021], ["Ga", 0.0, 0.0, 0.259], ["In", 0.25, 0.25, 0.259], ["Ga", 0.0, 0.5, 0.259], ["In", 0.25, 0.75, 0.259], ["Ga", 0.5, 0.0, 0.259], ["In", 0.75, 0.25, 0.259], ["Ga", 0.5, 0.5, 0.259], ["In", 0.75, 0.75, 0.259], ["As", 0.1151, 0.375, 0.2158], ["As", 0.385, 0.125, 0.2158], ["As", 0.1151, 0.875, 0.2158], ["As", 0.385, 0.625, 0.2158], ["As", 0.6151, 0.375, 0.2158], ["As", 0.885, 0.125, 0.2158], ["As", 0.6151, 0.875, 0.2158], ["As", 0.885, 0.625, 0.2158], ["Ga", 0.0, 0.25, 0.1726], ["In", 0.25, 0.0, 0.1726], ["Ga", 0.0, 0.75, 0.1726], ["In", 0.25, 0.5, 0.1726], ["Ga", 0.5, 0.25, 0.1726], ["In", 0.75, 0.0, 0.1726], ["Ga", 0.5, 0.75, 0.1726], ["In", 0.75, 0.5, 0.1726], ["As", 0.1151, 0.125, 0.1295], ["As", 0.385, 0.375, 0.1295], ["As", 0.1151, 0.625, 0.1295], ["As", 0.385, 0.875, 0.1295], ["As", 0.6151, 0.125, 0.1295], ["As", 0.885, 0.375, 0.1295], ["As", 0.6151, 0.625, 0.1295], ["As", 0.885, 0.875, 0.1295], ["Ga", 0.0033, 0.0003, 0.0855], ["In", 0.2514, 0.2476, 0.0865], ["Ga", 0.9943, 0.5012, 0.0867], ["In", 0.2475, 0.7526, 0.0867], ["Ga", 0.5015, 0.0013, 0.0877], ["In", 0.7533, 0.2495, 0.085], ["Ga", 0.4999, 0.498, 0.0874], ["In", 0.7504, 0.7519, 0.0871], ["As", 0.1066, 0.369, 0.0452], ["As", 0.3977, 0.1315, 0.0427], ["As", 0.1271, 0.8845, 0.0398], ["As", 0.3833, 0.6224, 0.0452], ["As", 0.6201, 0.3843, 0.0423], ["As", 0.8857, 0.1188, 0.0403], ["As", 0.6184, 0.8801, 0.0441], ["As", 0.8821, 0.6311, 0.0411], ["Ga", 0.9979, 0.2491, 0.9993], ["In", 0.3118, 0.9696, 0.0015], ["Ga", 0.0116, 0.7451, 0.0003], ["In", 0.2221, 0.5167, 0.0084], ["Ga", 0.5288, 0.2441, 0.9993], ["In", 0.7331, 0.0138, 0.9976], ["Ga", 0.4994, 0.7544, 0.0052], ["In", 0.7147, 0.5458, 0.9998], ["O", 0.3737, 0.627, 0.8984], ["La", 0.0227, 0.7891, 0.4936], ["O", 0.4876, 0.1801, 0.5602], ["La", 0.2692, 0.2505, 0.9406], ["O", 0.4368, 0.1247, 0.8032], ["O", 0.3527, 0.2842, 0.6382], ["O", 0.9502, 0.9638, 0.72], ["La", 0.0185, 0.1141, 0.596], ["La", 0.4871, 0.4226, 0.6561], ["La", 0.7543, 0.2986, 0.8197], ["O", 0.8195, 0.7785, 0.4892], ["Ta", 0.4328, 0.2448, 0.8371], ["O", 0.8376, 0.2187, 0.7121], ["La", 0.1896, 0.3911, 0.6239], ["O", 0.7636, 0.7975, 0.655], ["La", 0.1553, 0.6199, 0.9171], ["La", 0.2542, 0.8952, 0.7743], ["Ta", 0.6903, 0.6335, 0.8115], ["O", 0.182, 0.8236, 0.9091], ["O", 0.4519, 0.1139, 0.7021], ["O", 0.8094, 0.4438, 0.5982], ["La", 0.8337, 0.8585, 0.8904], ["O", 0.0546, 0.5253, 0.7687], ["O", 0.3505, 0.9347, 0.6706], ["La", 0.726, 0.6437, 0.6966], ["La", 0.1198, 0.9368, 0.6817], ["Ta", 0.1154, 0.8521, 0.854], ["O", 0.3011, 0.5301, 0.6623], ["O", 0.5429, 0.573, 0.807], ["O", 0.1165, 0.6386, 0.9837], ["La", 0.3535, 0.0841, 0.6138], ["O", 0.201, 0.4138, 0.549], ["O", 0.4096, 0.8445, 0.9739], ["O", 0.6334, 0.5668, 0.6373], ["La", 0.0713, 0.9804, 0.9443], ["O", 0.6284, 0.3741, 0.7707], ["O", 0.6261, 0.1438, 0.9762], ["O", 0.7332, 0.0471, 0.5367], ["O", 0.2688, 0.4656, 0.9512], ["O", 0.1709, 0.5095, 0.8607], ["O", 0.3336, 0.1878, 0.4926], ["Ta", 0.7053, 0.4759, 0.4775], ["Ta", 0.4933, 0.4587, 0.7577], ["La", 0.976, 0.0657, 0.7724], ["O", 0.5754, 0.0144, 0.6272], ["O", 0.7497, 0.0056, 0.8571], ["La", 0.5972, 0.8159, 0.6183], ["La", 0.8448, 0.3299, 0.6542], ["O", 0.4501, 0.9142, 0.7547], ["La", 0.3423, 0.7293, 0.6631], ["O", 0.0121, 0.9599, 0.8823], ["O", 0.4073, 0.3799, 0.8097], ["O", 0.1843, 0.112, 0.6568], ["O", 0.6452, 0.0007, 0.7139], ["O", 0.6123, 0.092, 0.4506], ["La", 0.2233, 0.5445, 0.4975], ["O", 0.5518, 0.5423, 0.716], ["O", 0.518, 0.0064, 0.8774], ["O", 0.695, 0.7504, 0.8477], ["O", 0.0202, 0.5583, 0.4818], ["O", 0.7157, 0.4835, 0.9407], ["La", 0.6324, 0.2056, 0.7242], ["La", 0.5248, 0.0326, 0.5155], ["La", 0.9604, 0.3735, 0.7394], ["O", 0.9545, 0.4986, 0.9027], ["Ta", 0.4915, 0.9541, 0.7038], ["O", 0.8327, 0.4115, 0.4519], ["O", 0.6413, 0.2913, 0.6565], ["O", 0.8293, 0.1427, 0.625], ["O", 0.5279, 0.8006, 0.683], ["O", 0.9015, 0.3442, 0.9712], ["O", 0.8461, 0.4883, 0.6993], ["O", 0.7713, 0.9788, 0.9402], ["O", 0.0121, 0.9836, 0.5321], ["O", 0.1529, 0.7724, 0.6352], ["La", 0.4646, 0.513, 0.9403], ["O", 0.0548, 0.5514, 0.6057], ["O", 0.4375, 0.3456, 0.7237], ["La", 0.7751, 0.8442, 0.5469], ["O", 0.5775, 0.6441, 0.9772], ["O", 0.334, 0.4018, 0.4576], ["O", 0.4146, 0.9277, 0.458], ["O", 0.6918, 0.1384, 0.7874], ["O", 0.2242, 0.7632, 0.4837], ["La", 0.9682, 0.413, 0.5528], ["O", 0.5541, 0.423, 0.5801], ["La", 0.5998, 0.9888, 0.812], ["O", 0.5655, 0.3974, 0.477], ["La", 0.3298, 0.5764, 0.832], ["O", 0.5766, 0.2578, 0.8592], ["O", 0.9849, 0.9612, 0.6359], ["O", 0.6658, 0.611, 0.4559], ["Ta", 0.0852, 0.6993, 0.5925], ["O", 0.1926, 0.7252, 0.8237], ["O", 0.2061, 0.1342, 0.5734], ["La", 0.8895, 0.094, 0.4969], ["O", 0.9988, 0.7345, 0.8661], ["O", 0.4524, 0.3136, 0.9586], ["O", 0.9487, 0.9353, 0.4556], ["O", 0.1653, 0.059, 0.7448], ["O", 0.7971, 0.5196, 0.8235], ["O", 0.0889, 0.1826, 0.9627], ["La", 0.6538, 0.1701, 0.5978], ["O", 0.1939, 0.6884, 0.5547], ["La", 0.2151, 0.0432, 0.5158], ["La", 0.0062, 0.5644, 0.8313], ["Ta", 0.6768, 0.524, 0.5861], ["O", 0.5788, 0.8595, 0.5415], ["O", 0.2752, 0.0363, 0.9447], ["O", 0.0133, 0.3145, 0.6126], ["Ta", 0.8471, 0.4047, 0.9248], ["O", 0.9333, 0.2647, 0.7945], ["O", 0.7298, 0.6977, 0.7648], ["O", 0.2162, 0.7671, 0.722], ["O", 0.1176, 0.1139, 0.4544], ["O", 0.1366, 0.3664, 0.7028], ["La", 0.1942, 0.5618, 0.7246], ["O", 0.963, 0.7533, 0.5623], ["O", 0.7515, 0.4869, 0.5284], ["O", 0.4264, 0.7336, 0.6037], ["O", 0.3508, 0.5497, 0.7626], ["O", 0.2634, 0.9284, 0.8463], ["O", 0.3608, 0.9586, 0.5498], ["La", 0.6608, 0.116, 0.906], ["O", 0.686, 0.6754, 0.5702], ["O", 0.9609, 0.8222, 0.9577], ["O", 0.3253, 0.2363, 0.8771], ["O", 0.8009, 0.2897, 0.8915], ["O", 0.3998, 0.5632, 0.5191], ["La", 0.4018, 0.7544, 0.5384], ["La", 0.4055, 0.3466, 0.5306], ["La", 0.2696, 0.2058, 0.7081], ["O", 0.065, 0.916, 0.8049], ["La", 0.8178, 0.9852, 0.6715], ["La", 0.372, 0.9022, 0.903], ["O", 0.9446, 0.2342, 0.5365]]}, "structure_after_r2scan": {"lattice_angstrom": [[11.782, 0.0, 0.0], [0.0, 11.782, 0.0], [0.0, 0.0, 34.122]], "sites_fractional": [["Ga", 0.0422, 0.0145, 0.4224], ["In", 0.2615, 0.2322, 0.4423], ["Ga", 0.9607, 0.4853, 0.4354], ["In", 0.3019, 0.8044, 0.4329], ["Ga", 0.5127, 0.0073, 0.4218], ["In", 0.7054, 0.2187, 0.4211], ["Ga", 0.4649, 0.4513, 0.4304], ["In", 0.76, 0.7659, 0.4329], ["As", 0.106, 0.3679, 0.3965], ["As", 0.3872, 0.1364, 0.3867], ["As", 0.1384, 0.8724, 0.3839], ["As", 0.3921, 0.6282, 0.3938], ["As", 0.6041, 0.3742, 0.3819], ["As", 0.8889, 0.1303, 0.389], ["As", 0.6233, 0.8707, 0.3852], ["As", 0.8923, 0.6376, 0.3896], ["Ga", 0.0018, 0.258, 0.3466], ["In", 0.2589, 0.0092, 0.3432], ["Ga", 0.0079, 0.753, 0.3446], ["In", 0.243, 0.5001, 0.3517], ["Ga", 0.4959, 0.2475, 0.3409], ["In", 0.7563, 0.003, 0.345], ["Ga", 0.4999, 0.7445, 0.3456], ["In", 0.7567, 0.5092, 0.3465], ["As", 0.1151, 0.125, 0.3021], ["As", 0.385, 0.375, 0.3021], ["As", 0.1151, 0.625, 0.3021], ["As", 0.385, 0.875, 0.3021], ["As", 0.6151, 0.125, 0.3021], ["As", 0.885, 0.375, 0.3021], ["As", 0.6151, 0.625, 0.3021], ["As", 0.885, 0.875, 0.3021], ["Ga", 0.0, 0.0, 0.259], ["In", 0.25, 0.25, 0.259], ["Ga", 0.0, 0.5, 0.259], ["In", 0.25, 0.75, 0.259], ["Ga", 0.5, 0.0, 0.259], ["In", 0.75, 0.25, 0.259], ["Ga", 0.5, 0.5, 0.259], ["In", 0.75, 0.75, 0.259], ["As", 0.1151, 0.375, 0.2158], ["As", 0.385, 0.125, 0.2158], ["As", 0.1151, 0.875, 0.2158], ["As", 0.385, 0.625, 0.2158], ["As", 0.6151, 0.375, 0.2158], ["As", 0.885, 0.125, 0.2158], ["As", 0.6151, 0.875, 0.2158], ["As", 0.885, 0.625, 0.2158], ["Ga", 0.0, 0.25, 0.1726], ["In", 0.25, 0.0, 0.1726], ["Ga", 0.0, 0.75, 0.1726], ["In", 0.25, 0.5, 0.1726], ["Ga", 0.5, 0.25, 0.1726], ["In", 0.75, 0.0, 0.1726], ["Ga", 0.5, 0.75, 0.1726], ["In", 0.75, 0.5, 0.1726], ["As", 0.1151, 0.125, 0.1295], ["As", 0.385, 0.375, 0.1295], ["As", 0.1151, 0.625, 0.1295], ["As", 0.385, 0.875, 0.1295], ["As", 0.6151, 0.125, 0.1295], ["As", 0.885, 0.375, 0.1295], ["As", 0.6151, 0.625, 0.1295], ["As", 0.885, 0.875, 0.1295], ["Ga", 0.0039, 0.9981, 0.0857], ["In", 0.2532, 0.2453, 0.0862], ["Ga", 0.9947, 0.4994, 0.0867], ["In", 0.2475, 0.7525, 0.0871], ["Ga", 0.5025, 0.0002, 0.0874], ["In", 0.7537, 0.2482, 0.0848], ["Ga", 0.502, 0.4953, 0.0875], ["In", 0.7513, 0.7504, 0.087], ["As", 0.1034, 0.3631, 0.0461], ["As", 0.3979, 0.1278, 0.0422], ["As", 0.127, 0.8836, 0.0406], ["As", 0.3833, 0.6198, 0.0471], ["As", 0.6174, 0.3782, 0.0421], ["As", 0.8829, 0.1119, 0.0413], ["As", 0.6182, 0.878, 0.0443], ["As", 0.8803, 0.6255, 0.0416], ["Ga", 0.9963, 0.2397, 0.0003], ["In", 0.3097, 0.9667, 0.0007], ["Ga", 0.0118, 0.7422, 0.0028], ["In", 0.2238, 0.5106, 0.0111], ["Ga", 0.5282, 0.2375, 0.9972], ["In", 0.7314, 0.0096, 0.9962], ["Ga", 0.498, 0.75, 0.0068], ["In", 0.7126, 0.54, 0.0005], ["O", 0.3737, 0.6329, 0.9019], ["La", 0.0172, 0.7817, 0.5009], ["O", 0.4614, 0.1564, 0.5672], ["La", 0.2653, 0.2428, 0.9388], ["O", 0.4213, 0.1308, 0.7964], ["O", 0.3375, 0.3141, 0.6204], ["O", 0.9299, 0.9686, 0.7266], ["La", 0.9791, 0.1043, 0.5965], ["La", 0.4705, 0.4291, 0.6551], ["La", 0.7442, 0.2867, 0.8213], ["O", 0.8054, 0.8052, 0.4889], ["Ta", 0.4217, 0.2362, 0.8363], ["O", 0.8037, 0.2317, 0.7125], ["La", 0.158, 0.3664, 0.6426], ["O", 0.7434, 0.7931, 0.661], ["La", 0.147, 0.6071, 0.9211], ["La", 0.2424, 0.8795, 0.775], ["Ta", 0.6907, 0.6146, 0.8142], ["O", 0.1761, 0.8096, 0.911], ["O", 0.4257, 0.1168, 0.698], ["O", 0.7905, 0.4043, 0.5882], ["La", 0.8286, 0.8414, 0.8909], ["O", 0.0359, 0.5025, 0.7742], ["O", 0.319, 0.9338, 0.671], ["La", 0.7302, 0.6315, 0.699], ["La", 0.1024, 0.9465, 0.6871], ["Ta", 0.1087, 0.8229, 0.8554], ["O", 0.2784, 0.524, 0.6712], ["O", 0.5389, 0.566, 0.8094], ["O", 0.1165, 0.6335, 0.988], ["La", 0.3309, 0.0995, 0.624], ["O", 0.1705, 0.3925, 0.5352], ["O", 0.4078, 0.8385, 0.9754], ["O", 0.6574, 0.5261, 0.6405], ["La", 0.0695, 0.9709, 0.9425], ["O", 0.6145, 0.3677, 0.7737], ["O", 0.624, 0.1368, 0.974], ["O", 0.7118, 0.0334, 0.5438], ["O", 0.2689, 0.46, 0.9544], ["O", 0.1748, 0.4881, 0.868], ["O", 0.3278, 0.1869, 0.4973], ["Ta", 0.6988, 0.4868, 0.4749], ["Ta", 0.4852, 0.4604, 0.7592], ["La", 0.9535, 0.0444, 0.7843], ["O", 0.5515, 0.9988, 0.64], ["O", 0.7452, 0.9856, 0.8543], ["La", 0.5743, 0.8022, 0.6226], ["La", 0.8103, 0.3365, 0.6533], ["O", 0.4278, 0.9201, 0.7523], ["La", 0.3085, 0.7268, 0.6645], ["O", 0.0081, 0.9411, 0.8814], ["O", 0.3956, 0.3766, 0.813], ["O", 0.1851, 0.1448, 0.6697], ["O", 0.6201, 0.0002, 0.72], ["O", 0.6192, 0.0919, 0.4522], ["La", 0.2138, 0.5312, 0.4881], ["O", 0.5493, 0.5392, 0.7178], ["O", 0.5067, 0.9874, 0.8729], ["O", 0.7011, 0.7215, 0.8532], ["O", 0.0052, 0.5494, 0.4817], ["O", 0.7086, 0.473, 0.9426], ["La", 0.6075, 0.2075, 0.7252], ["La", 0.4945, 0.0222, 0.5179], ["La", 0.9469, 0.3528, 0.7414], ["O", 0.9492, 0.4758, 0.9073], ["Ta", 0.4723, 0.9553, 0.7], ["O", 0.8211, 0.4073, 0.4499], ["O", 0.6076, 0.2829, 0.6576], ["O", 0.8016, 0.1336, 0.63], ["O", 0.4948, 0.7962, 0.6847], ["O", 0.8888, 0.3262, 0.9744], ["O", 0.8577, 0.4831, 0.6988], ["O", 0.7628, 0.9646, 0.9394], ["O", 0.9871, 0.9618, 0.5362], ["O", 0.1213, 0.766, 0.6365], ["La", 0.463, 0.5104, 0.9421], ["O", 0.052, 0.53, 0.6059], ["O", 0.4248, 0.3471, 0.7259], ["La", 0.7479, 0.8273, 0.5495], ["O", 0.5772, 0.6404, 0.979], ["O", 0.3295, 0.4009, 0.4476], ["O", 0.4183, 0.9247, 0.4547], ["O", 0.6845, 0.1294, 0.7878], ["O", 0.2153, 0.7442, 0.4803], ["La", 0.976, 0.3903, 0.5512], ["O", 0.5358, 0.4247, 0.581], ["La", 0.584, 0.9832, 0.8056], ["O", 0.562, 0.4084, 0.4726], ["La", 0.3259, 0.5667, 0.8363], ["O", 0.5651, 0.2412, 0.8589], ["O", 0.9675, 0.9674, 0.6437], ["O", 0.6682, 0.6207, 0.4508], ["Ta", 0.0604, 0.683, 0.5948], ["O", 0.1694, 0.6897, 0.8247], ["O", 0.1786, 0.1252, 0.5825], ["La", 0.8604, 0.0625, 0.4986], ["O", 0.9936, 0.7106, 0.8724], ["O", 0.4482, 0.306, 0.9577], ["O", 0.964, 0.9283, 0.4568], ["O", 0.1507, 0.0473, 0.7527], ["O", 0.7931, 0.4959, 0.8255], ["O", 0.0876, 0.1752, 0.9636], ["La", 0.6296, 0.1517, 0.6019], ["O", 0.1581, 0.6937, 0.5529], ["La", 0.185, 0.0594, 0.5208], ["La", 0.0042, 0.537, 0.8369], ["Ta", 0.6692, 0.5077, 0.5847], ["O", 0.5481, 0.8508, 0.5484], ["O", 0.2722, 0.026, 0.9441], ["O", 0.9903, 0.2992, 0.6151], ["Ta", 0.8363, 0.3861, 0.9277], ["O", 0.9236, 0.2409, 0.7979], ["O", 0.7332, 0.682, 0.7683], ["O", 0.189, 0.761, 0.7239], ["O", 0.1312, 0.1091, 0.4514], ["O", 0.1305, 0.3558, 0.7127], ["La", 0.1783, 0.5565, 0.7327], ["O", 0.9312, 0.7296, 0.5671], ["O", 0.7317, 0.5087, 0.5262], ["O", 0.4077, 0.7077, 0.6078], ["O", 0.3455, 0.5519, 0.7669], ["O", 0.264, 0.8839, 0.8452], ["O", 0.3253, 0.9417, 0.5397], ["La", 0.6524, 0.0946, 0.9024], ["O", 0.6674, 0.6662, 0.5778], ["O", 0.9589, 0.8163, 0.9602], ["O", 0.313, 0.2176, 0.8754], ["O", 0.7899, 0.2725, 0.8937], ["O", 0.3662, 0.5467, 0.5242], ["La", 0.3695, 0.7417, 0.5431], ["La", 0.3659, 0.34, 0.5468], ["La", 0.2635, 0.1962, 0.728], ["O", 0.0554, 0.8885, 0.8079], ["La", 0.7957, 0.9822, 0.6783], ["La", 0.3704, 0.8753, 0.9031], ["O", 0.9406, 0.2069, 0.5323]]}, "definitions": "The barrier for holes is the channel's valence edge less the insulator's, and that for electrons is the insulator's conduction edge less the channel's. By our own rule, the glass's valence edge passes over one filled level for every 20 anions, which in oxides usually puts it 0.2 to 0.7 eV under the highest, and with nitrogen can put it further. Its conduction edge passes over up to as many empty levels that are spread over fewer than ten atoms.", "run_times": ["r²SCAN and HSE06 on the channel's crystal in our DFT code (8 atoms): 279 s on 16 vCPUs (AMD EPYC).", "melt, quench and vibrations of the glass with PET-MAD, 6 runs (92 atoms): 777 to 932 s each on 4 vCPUs (Intel Xeon).", "r²SCAN relaxation of the glass in our DFT code, 6 runs (92 atoms): 192 to 1,017 s each on 16 vCPUs (AMD EPYC, Intel Xeon).", "levels of the glass in our DFT code, once with HSE06 and twice with dielectric-dependent PBE0, 6 runs (92 atoms): 218 to 322 s each on 16 vCPUs (AMD EPYC).", "melt and quench of the insulator on the channel with PET-MAD, 10 runs (224 atoms): 436 to 1,439 s each on 16 vCPUs (AMD EPYC, Intel Xeon).", "r²SCAN relaxation of the stack in our DFT code, 10 runs (224 atoms): 288 to 660 s each on 16 vCPUs (AMD EPYC, Intel Xeon)."]}